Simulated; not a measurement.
{"formula": "Sc2Pd3Al9", "space_group": "C2/c", "property": "relaxed structure and formation energy", "method": {"name": "r²SCAN", "program": "dft", "known_error": "On alloys and other crystals with few anions or none in our tests, it missed measured formation enthalpies by 0.05 eV per atom and volumes by 1.5% on average. Its competing phases and elements may have used any of our builds. Put on one zero, their energies agreed within 0.13 meV per atom in nine of ten, but about one magnetic run in fifty ended in another state."}, "notes": ["A learned potential took the relaxation's first steps, and DFT finished it. No distortion of lower symmetry was looked for, except any that an order of spins or orbitals brings, so the crystal may be unstable against one.", "The hull is built from a list of measured and predicted phases of these elements, in the same method. Most of those were relaxed by a learned potential and then loosely by DFT, which in a few left the potential's cell as it was.", "In our tests the cohesive energies of 22 transition metals missed by 0.4 eV per atom on average, and a compound carries its elements' errors in proportion.", "The states at the Fermi level are averaged over about 0.1 eV.", "A label such as Pd1 counts that element's sites, in the structure's order.", "The formation energy is relative to hcp Sc (ferromagnetic in r²SCAN, unlike the real metal; the moments lower that metal by about 40 meV per Sc atom), fcc Pd (ferromagnetic in r²SCAN, unlike the real metal; the moments lower that metal by about 10 meV per Pd atom) and fcc Al.", "Our list of phases has no other structure of this formula, so none was compared."], "caution": "Some of these results are doubtful; see the notes after them.", "values": {"formation_energy_eV_per_atom": -0.683, "energy_above_hull_meV_per_atom": 13, "cohesive_energy_eV_per_atom": 4.45, "band_gap_eV": 0.0, "states_at_fermi_level_per_eV_per_atom": 0.32, "unenhanced_sommerfeld_coefficient_mJ_per_K2_per_mol_of_atoms": 0.76, "density_g_per_cm3": 4.77, "volume_Å3_per_atom": 16.2, "magnetic_order": "ferromagnetic", "kind_of_order_is_decided_in_this_method": true, "net_moment_μB_per_formula_unit": 0.94, "dimensions_of_bonding": 3, "is_polar": false, "nearest_neighbours_Å": {"Pd–Al": 2.49, "Sc–Al": 2.95}, "neighbours": {"Sc": "11 Al at 2.95 to 3.10 Å and 6 Pd at 3.36 to 3.44 Å", "Pd1 and Pd2": "8 Al at 2.49 to 2.66 Å and 4 Sc at 3.36 to 3.44 Å", "Al1 and Al3": "2 Pd at 2.49 to 2.50 Å, 6 Al at 2.73 to 2.80 Å and 2 Sc at 3.04 to 3.10 Å", "Al2": "3 Pd (1 at 2.53 and 2 at 2.63 Å), 6 Al at 2.73 to 3.16 Å and 3 Sc (1 at 2.98, 1 at 2.99 and 1 at 3.03 Å)", "Al4": "3 Pd (1 at 2.56, 1 at 2.65 and 1 at 2.66 Å), 9 Al (5 at 2.78 to 2.84 and 4 at 3.30 to 3.33 Å) and 2 Sc at 3.02 Å", "Al5": "3 Pd (1 at 2.54, 1 at 2.61 and 1 at 2.62 Å), 6 Al (5 at 2.73 to 2.87 and 1 at 3.31 Å) and 3 Sc (1 at 2.95, 1 at 2.96 and 1 at 3.01 Å)"}, "lowest_mixture_of_other_formulas": [{"formula": "Sc4Pd9Al24", "space_group": "P-1", "share_of_atoms": 0.755, "formation_energy_eV_per_atom": -0.713, "structure_is_by_analogy": true}, {"formula": "ScAl3", "space_group": "Pm-3m", "share_of_atoms": 0.122, "formation_energy_eV_per_atom": -0.481, "structure_is_from": "the Materials Project"}, {"formula": "ScPdAl2", "space_group": "Cmcm", "share_of_atoms": 0.122, "formation_energy_eV_per_atom": -0.809, "structure_is_by_analogy": true}], "energy_above_that_mixture_meV_per_atom": 13}, "structure": {"cell": {"a": 13.074, "b": 7.521, "c": 10.195, "beta": 115.21}, "sites": [["Sc", "8f", 0.1691, 0.0838, 0.25], ["Pd", "4c", 0.25, 0.25, 0], ["Pd", "8f", 0.086, 0.2417, 0.5004], ["Al", "4e", 0, 0.3679, 0.25], ["Al", "8f", 0.0574, 0.08, 0.9213], ["Al", "8f", 0.1053, 0.3133, 0.7482], ["Al", "8f", 0.106, 0.4141, 0.0646], ["Al", "8f", 0.2256, 0.4152, 0.4238]], "relaxed_in": "r²SCAN", "before_relaxation": {"source": "a calculated one from the Alexandria database", "space_group": "C2/c", "cell": {"a": 13.131, "b": 7.56, "c": 10.266, "beta": 115.01}, "sites": [["Sc", "8f", 0.169, 0.0836, 0.2503], ["Pd", "4c", 0.25, 0.25, 0], ["Pd", "8f", 0.0859, 0.2422, 0.4998], ["Al", "4e", 0, 0.3686, 0.25], ["Al", "8f", 0.057, 0.0798, 0.9203], ["Al", "8f", 0.1058, 0.3123, 0.7483], ["Al", "8f", 0.1072, 0.4139, 0.0673], ["Al", "8f", 0.2253, 0.4151, 0.4215]]}}, "notes_on_the_results": {"notes": ["The relaxed crystal is itself among the listed phases, one from Alexandria.", "DFT often gives a metal weak moments that the real one lacks, so this one's may not be real."]}, "run_times": {"relaxation_and_ground_state": ["The learned potential PET-MAD, first guess at the structure, which DFT may not use (28 atoms): 15 s on 4 vCPUs (AMD EPYC).", "r²SCAN single point, 12 runs: from 8 s (28 atoms, 72 k-points, light settings) to 74 s (56 atoms, 36 k-points, spin-polarised, light settings) on 16 vCPUs (AMD EPYC), summing to 7.3 min.", "r²SCAN relaxation, 2 runs (28 atoms, 100 k-points, 5 steps): 20 s and 43 s (spin-polarised) on 16 vCPUs (AMD EPYC).", "r²SCAN single point with band energies (28 atoms, 200 k-points, bands at 168 k-points, spin-polarised): 82 s on 16 vCPUs (AMD EPYC).", "Together these used 2.6 vCPU-hours."]}}